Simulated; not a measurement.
{"formula": "La3Pd6Al2", "space_group": "Im-3m", "property": "magnetic ground state among collinear orders", "method": {"name": "r²SCAN", "program": "dft", "known_error": "On metals with no moment on V to Ni or in an f shell in our tests, it told rightly whether a magnet has a net moment or is an antiferromagnet in 4 of 7, gave moments to 7 of 18 that have no magnetic order, and made weak magnets' moments several times too large. Its competing phases and elements may have used any of our builds. Put on one zero, their energies agreed within 0.13 meV per atom in nine of ten, but about one magnetic run in fifty ended in another state."}, "notes": ["The moments are spins alone, and a site's is that within a sphere whose radius is about 0.4 of its atom's shortest bond.", "The polarisation is averaged over about 0.1 eV."], "caution": "Some of these results are doubtful; see the notes after them.", "values": {"magnetic_order": "ferromagnetic", "kind_of_order_is_decided_in_this_method": true, "net_moment_μB_per_formula_unit": 1.3, "magnetisation_T": 0.067, "site_moments_μB": {"La": 0.09, "Pd": 0.04, "Al": 0.05}, "spin_polarisation_at_fermi_level_percent": 21, "list_of_orders": [{"order": "parallel spins", "energy_meV_per_magnetic_atom": 0}, {"order": "parallel spins with another filling of the orbitals", "energy_meV_per_magnetic_atom": 6.1}, {"order": "no moments", "energy_meV_per_magnetic_atom": 17.8}]}, "structure": {"cell": {"a": 9.677}, "sites": [["La", "12e", 0.2957, 0, 0], ["Pd", "24h", 0, 0.3257, 0.3257], ["Al", "8c", 0.25, 0.25, 0.25]], "relaxed_in": "r²SCAN", "starting_structure": "a calculated one from the Alexandria database"}, "ground_state": {"method": "r²SCAN", "program": "dft", "energy_above_hull_meV_per_atom": 35}, "notes_on_the_results": {"notes": ["By their coarse meshes of k-points, the list's energies can be several meV off.", "DFT often gives a metal weak moments that the real one lacks, so this one's may not be real.", "This is the lowest state found from seven collinear starts. The list's distances and energies, per La, are from rougher runs with fewer k-points, on the structure relaxed from parallel spins. With the full k-points, and relaxed only where that promised a gain, the best other state lies 17.7 meV per La higher. Most of the moment lies outside the spheres of the atoms that count as magnetic, so these energies aren't couplings between those atoms' spins."]}}